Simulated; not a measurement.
{"formula": "Ta2MoB2", "space_group": "P4/mbm", "property": "electric field gradients and quadrupole couplings", "method": {"name": "r²SCAN", "program": "dft", "known_error": "In our tests on 74 crystals, 83 quadrupole couplings of various elements lay typically 10% from the measured ones, and within 25% four times in five, though small ones can be far off."}, "notes": ["The gradients are for atoms at rest. Vzz is the tensor's principal value of largest size. A coupling is the size of eQVzz/h, for the isotope's tabulated quadrupole moment Q (Stone, IAEA, INDC(NDS)-0833, 2021).", "Spin–orbit coupling is left out, which can move the gradients at and beside Ta. In our tests it moved some heavy elements' by next to nothing, and Bi's in Bi₂Se₃ by over half."], "caution": "Some of these results are doubtful; see the notes after them.", "values": {"sites": {"Ta": {"Vzz_1e21_V_per_m2": -8.13, "asymmetry": 0.5, "isotope": "181Ta", "quadrupole_coupling_size_MHz": 623, "highest_NQR_line_MHz": 130}, "Mo": {"Vzz_1e21_V_per_m2": 1.28, "asymmetry": 0.0, "isotope": "95Mo", "quadrupole_coupling_size_MHz": 0.683, "highest_NQR_line_MHz": 0.205}, "B": {"Vzz_1e21_V_per_m2": -0.19, "asymmetry": 0.97, "isotope": "11B", "quadrupole_coupling_size_MHz": 0.189, "highest_NQR_line_MHz": 0.109}}}, "structure": {"cell": {"a": 6.089, "c": 3.268}, "sites": [["Ta", "4g", 0.1784, 0.6784, 0], ["Mo", "2b", 0, 0, 0.5], ["B", "4h", 0.3907, 0.8907, 0.5]], "relaxed_in": "r²SCAN", "starting_structure": "a calculated one from the Open Quantum Materials Database"}, "ground_state": {"method": "r²SCAN", "program": "dft", "energy_above_hull_meV_per_atom": 0, "magnetic_order": "none"}, "notes_on_the_results": {"notes": ["By Löwdin's projections, B's p orbital along the axis of Vzz holds 0.96 electrons, and the two across it 0.89 each on average. These counts move charge from anions to cations, so they compare only between sites with like neighbours, and to about 0.03 electron. In our tests an imbalance of under 0.2 electron followed the gradient poorly.", "At Ta and Mo, a coarser mesh of k-points may change the gradient by up to a quarter, or by 0.04 × 10²¹ V/m² where it is small.", "Where the asymmetry is near 1, Vzz's sign and axis say little."]}, "run_times": {"this_property": ["r²SCAN single point with electric field gradients (10 atoms, 3,200 k-points): 10 s on 16 vCPUs (AMD EPYC).", "r²SCAN single point with electric field gradients (10 atoms, 1,536 k-points): 17 s on 4 vCPUs (AMD EPYC).", "r²SCAN single point (10 atoms, 704 k-points): 18 s on 4 vCPUs (AMD EPYC).", "Together these used 5.0 vCPU-minutes."]}}